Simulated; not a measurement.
{"formula": "Pd2PoO4", "space_group": "I4_1/a", "property": "refractive index and optical absorption", "method": {"name": "r²SCAN by independent particles, moved to HSE06's gap, without excitons, local fields, phonons or spin–orbit coupling", "program": "dft", "known_error": "In our tests on 54 crystals with direct gaps over 1.2 eV, it missed the refractive index measured below the gap by 3% on average, while Abbe numbers were about a quarter too high, and absorption near the edge was often only half the measured."}, "notes": ["The onsets share the error of HSE06's gap. We have no test on such crystals, and in our tests on nine compounds of Pd, Pt or Ir without moments, none an oxide, fluoride or chloride, HSE06 missed the measured gap by 0.3 eV on average, either way.", "The remaining notes are on the crystal's structure and ground state.", "Nearly all the compounds of Po from which the hull is built are copies of like elements' compounds, so a missing competing phase is likelier than usual.", "The ground state's two gaps alone don't show whether spin–orbit coupling has inverted the bands.", "Without spin–orbit coupling, the gap in r²SCAN of a compound of Pb, Bi or Po can be far wider than the real one, as it is in PbTe and Bi₂Te₃."], "caution": "Some of these results are doubtful; see the notes after them.", "structure": {"origin_choice": 2, "cell": {"a": 5.878, "c": 9.888}, "sites": [["Pd", "8c", 0, 0, 0], ["Po", "4b", 0, 0.25, 0.625], ["O", "16f", 0.1594, 0.0617, 0.8203]], "relaxed_in": "r²SCAN", "starting_structure": "a guess, made by putting other elements into another crystal's structure, with its cell estimated from like compounds, by learned potentials and a fit to DFT's volumes"}, "values": {"refractive_index_at_long_wavelengths": 3.03, "electronic_permittivity": 9.15, "refractive_index_at_589_nm": 3.49, "refractive_index_at_589_nm_by_polarisation": {"across c": 3.56, "along c": 3.35}, "birefringence_at_long_wavelengths": 0.002, "birefringence_at_589_nm": 0.207, "abbe_number": null, "onset_of_direct_absorption_at_1_per_μm_eV": 1.63, "onset_above_band_gap_eV": 0.07, "onset_of_direct_absorption_at_10_per_μm_eV": 2.2, "direct_absorption_at_589_nm_per_μm": 7.7, "efficiency_of_an_ideal_solar_cell_0.5_μm_thick_by_direct_absorption_percent": 28.5}, "ground_state": {"method": "r²SCAN", "program": "dft", "energy_above_hull_meV_per_atom": 20, "magnetic_order": "none"}, "notes_on_the_results": {"notes": ["Every transition is moved up by 1.26 eV, which makes the least direct gap 1.60 eV, as in HSE06. The band gap in HSE06 is 1.56 eV, and without phonons nothing is absorbed between the two.", "The transition across r²SCAN's least direct gap, at Γ, is forbidden or nearly so: its Kane energy 2|p|²/m is under 0.01 eV. No transition at that point up to 3.0 eV higher has a mean Kane energy of 1 eV.", "The polarisations' onsets lie close together: their spread, from where one reaches 1 per μm to where all do, is 0.02 eV.", "Up to 9 eV, the mean ε₂, smoothed by 0.1 eV, has peaks of 6.0 at 2.8 eV, 9.1 at 4.3 eV and 11 at 6.7 eV.", "Light of 589 nm lies above the direct gap, so the index there is the real part of a complex one, which we haven't tested and which can change fast with the wavelength. The mean index rises by 0.1400 from 656 to 486 nm, for an Abbe number of 17.8, which doesn't count, since the crystal absorbs at or near those wavelengths.", "Sunlight (AM1.5G) offers 26.9 mA/cm² above the band gap of 1.56 eV, of which a film 500 nm thick on a mirror, with no reflection at its front, absorbs 24.5. With only the radiative loss of a perfect absorber with that gap, a film's efficiency would be 28.5%. That is as uncertain as the absorption near the edge.", "The shift exceeds the gap that it corrects, so the strength of the absorption near the edge is uncertain. If p, d or f levels of Po form a band edge, spin–orbit coupling mixes them, which can brighten a weak or forbidden transition, though not one that parity forbids.", "Spin–orbit coupling, which is left out, narrows the least direct gap by 0.18 eV, and may move the onsets by as much. The absorption at 589 nm could then be much stronger. A solar cell's efficiency could be far from this one."]}, "run_times": {"this_property": ["HSE06 single point with band energies (14 atoms, 5×5×5 k-mesh, bands at 4 k-points): 50 s on 16 vCPUs (Intel Xeon).", "r²SCAN single point with independent-particle optics, 2 runs (14 atoms, 6×6×6 k-mesh): 34 s (1 k-point for the optics, 37 empty bands) and 12 min (59 empty bands, k·p interpolation between the k-points) on 4 vCPUs (Intel Xeon).", "Together these used 62 vCPU-minutes."]}}